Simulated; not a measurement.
{"formula": "Tl3Bi(AsO4)2", "space_group": "P-3m1", "property": "relaxed structure and formation energy", "method": {"name": "r²SCAN", "program": "dft", "known_error": "On oxides and halides in our tests, it missed measured formation enthalpies by 0.07 eV per atom and volumes by 1% on average. Its competing phases and elements may have used any of our builds. Put on one zero, their energies agreed within 0.13 meV per atom in nine of ten, but about one magnetic run in fifty ended in another state."}, "notes": ["A learned potential took the relaxation's first steps, and DFT finished it. No distortion of lower symmetry was looked for, except any that an order of spins or orbitals brings, so the crystal may be unstable against one.", "The values with spin–orbit coupling rest on a further run, with no atom moved. All the others leave it out. In our tests on four compounds of Pb, formation energies lay 0.12 eV per atom below measured enthalpies on average without the coupling, and 0.03 below with it.", "The hull is built from a list of measured and predicted phases of these elements, in the same method. Most of those were relaxed by a learned potential and then loosely by DFT, which in a few left the potential's cell as it was.", "Without spin–orbit coupling, which lowers free atoms of Tl, Pb, Bi and Po, the cohesive energy is too high.", "A label such as Tl1 counts that element's sites, in the structure's order.", "Our list of phases has no other structure of this formula, so none was compared.", "With spin–orbit coupling a gap in r²SCAN is usually too narrow, so it needn't be nearer the real one than the gap without."], "values": {"formation_energy_eV_per_atom": -1.234, "energy_above_hull_meV_per_atom": 58, "cohesive_energy_eV_per_atom": 3.88, "band_gap_eV": 3.11, "gap_is_direct": false, "least_direct_gap_eV": 3.44, "density_g_per_cm3": 7.5, "volume_Å3_per_atom": 17.4, "magnetic_order": "none", "formation_energy_with_spin_orbit_eV_per_atom": -1.152, "band_gap_with_spin_orbit_eV": 2.61, "least_direct_gap_with_spin_orbit_eV": 3.07, "dimensions_of_bonding": 3, "is_polar": false, "nearest_neighbours_Å": {"As–O": 1.66, "Bi–O": 2.34, "Tl–O": 2.45}, "neighbours": {"Tl1": "12 O (6 at 3.11 and 6 at 3.46 Å)", "Tl2": "7 O (1 at 2.45 and 6 at 3.00 Å) [3 more O at 3.58 Å]", "Bi": "6 O at 2.34 Å [BiO₆ octahedron, angles 86 to 94°]", "As": "4 O (1 at 1.66 and 3 at 1.71 Å) [AsO₄ tetrahedron]", "O1": "1 As at 1.66 Å and 4 Tl (1 at 2.45 and 3 at 3.46 Å)", "O2": "1 As at 1.71 Å, 1 Bi at 2.34 Å (As–O–Bi 162°) and 3 Tl (2 at 3.00 and 1 at 3.11 Å)"}, "shortest_distances_of_other_pairs_Å": {"Tl–Bi": 3.87}, "lowest_mixture_of_other_formulas": [{"formula": "Tl3AsO4", "space_group": "P6_3", "share_of_atoms": 0.571, "formation_energy_eV_per_atom": -1.187, "structure_is_from": "the Materials Project"}, {"formula": "BiAsO4", "space_group": "I4_1/a", "share_of_atoms": 0.429, "formation_energy_eV_per_atom": -1.43, "structure_is_from": "the Materials Project"}], "energy_above_that_mixture_meV_per_atom": 58}, "structure": {"cell": {"a": 5.971, "c": 7.891}, "sites": [["Tl", "1a", 0, 0, 0], ["Tl", "2d", "1/3", "2/3", 0.2774], ["Bi", "1b", 0, 0, 0.5], ["As", "2d", "1/3", "2/3", 0.7561], ["O", "2d", "1/3", "2/3", 0.9664], ["O", "6i", 0.1781, 0.8219, 0.6823]], "relaxed_in": "r²SCAN", "before_relaxation": {"source": "a calculated one from the Alexandria database", "space_group": "P-3m1", "cell": {"a": 6.046, "c": 8.163}, "sites": [["Tl", "1a", 0, 0, 0], ["Tl", "2d", "1/3", "2/3", 0.2616], ["Bi", "1b", 0, 0, 0.5], ["As", "2d", "1/3", "2/3", 0.7483], ["O", "2d", "1/3", "2/3", 0.9556], ["O", "6i", 0.1764, 0.8236, 0.678]]}}, "notes_on_the_results": {"notes": ["Through its 12 O, Tl1 shares faces with 6 Tl and 2 Bi, and edges with 6 Tl and 6 As. Through its 7 O, Tl2 shares faces with 3 Tl, edges with 3 Bi and 3 As, and corners with 6 Tl and 1 As. Through its 6 O, Bi shares faces with 2 Tl, edges with 6 Tl, and corners with 6 As. Through its 4 O, As shares edges with 6 Tl, and corners with 1 Tl and 3 Bi.", "The formation energy is relative to hcp Tl, rhombohedral Bi, black As (not its usual form) and O₂ molecules.", "No moments survive from a start with parallel spins.", "The band gap is indirect, from L to Γ. The least direct gap lies at L.", "Without spin–orbit coupling, a wide gap in r²SCAN of an oxide of Bi is typically within about 10% of the measured edge of absorption."]}, "run_times": {"relaxation_and_ground_state": ["The learned potential PET-MAD, first guess at the structure, which DFT may not use (14 atoms): 21 s on 4 vCPUs (Intel Xeon).", "r²SCAN single point, 2 runs (14 atoms, 36 k-points): 9 s and 15 s (spin-polarised) on 4 vCPUs (Intel Xeon).", "r²SCAN relaxation (14 atoms, 36 k-points, 7 steps): 21 s on 4 vCPUs (Intel Xeon).", "r²SCAN relaxation (14 atoms, 240 k-points, 2 steps): 7 s on 16 vCPUs (Intel Xeon).", "r²SCAN single point with band energies, 3 runs (14 atoms, 36 k-points): from 11 s (bands at 12 k-points) to 17 s (bands at 39 k-points) on 4 vCPUs (Intel Xeon), summing to 40 s.", "r²SCAN+SOC single point with band energies, 2 runs (14 atoms, 36 k-points): 9 s (with a search for the band edges over many further k-points) and 11 s (bands at 10 k-points) on 16 vCPUs (Intel Xeon).", "Together these used 14 vCPU-minutes."]}}